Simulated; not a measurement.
{"formula": "LiTlSn2Br6", "space_group": "R3", "property": "relaxed structure and formation energy", "method": {"name": "r²SCAN+rVV10", "program": "our DFT code"}, "notes": ["A learned potential took the relaxation's first steps, and DFT finished it. No distortion of lower symmetry was looked for, except any that an order of spins or orbitals brings, so the crystal may be unstable against one.", "The values with spin–orbit coupling rest on a further run, with no atom moved. All the others leave it out. In our tests on six compounds, our DFT code and VASP differed by 0.01 eV per atom on average in the coupling's effect on the formation energy.", "The hull is built from a list of measured and predicted phases of these elements, in the same method. Most of those were relaxed by a learned potential and then loosely by DFT, which in a few left the potential's cell as it was.", "Without spin–orbit coupling, which lowers free atoms of Tl, Pb, Bi and Po, the cohesive energy is too high.", "A label such as Sn1 counts that element's sites, in the structure's order.", "The formation energy is relative to bcc Li, hcp Tl, grey Sn and solid Br₂.", "Our list of phases has no other structure of this formula, so none was compared.", "Without spin–orbit coupling, the gap in r²SCAN+rVV10 of a halide of Tl or Pb is typically about 10% too narrow.", "With spin–orbit coupling a gap in r²SCAN+rVV10 is usually too narrow, so it needn't be nearer the real one than the gap without."], "structure": {"cell": {"a": 7.321, "c": 21.119}, "sites": [["Li", "3a", 0, 0, 0], ["Tl", "3a", 0, 0, 0.4858], ["Sn", "3a", 0, 0, 0.189], ["Sn", "3a", 0, 0, 0.6717], ["Br", "9b", 0.0253, 0.3228, 0.9229], ["Br", "9b", 0.0533, 0.71, 0.7437]], "relaxed_in": "r²SCAN+rVV10", "before_relaxation": {"source": "a calculated one from the Alexandria database", "space_group": "R3", "cell": {"a": 7.546, "c": 21.01}, "sites": [["Li", "3a", 0, 0, 0], ["Tl", "3a", 0, 0, 0.4795], ["Sn", "3a", 0, 0, 0.1892], ["Sn", "3a", 0, 0, 0.6751], ["Br", "9b", 0.0036, 0.3273, 0.9246], ["Br", "9b", 0.0704, 0.7152, 0.7481]]}}, "values": {"formation_energy_eV_per_atom": -0.983, "energy_above_hull_meV_per_atom": 72, "cohesive_energy_eV_per_atom": 2.96, "band_gap_eV": 2.01, "gap_is_direct": true, "least_direct_gap_eV": 2.01, "density_g_per_cm3": 4.72, "volume_Å3_per_atom": 32.67, "magnetic_order": "none", "formation_energy_with_spin_orbit_eV_per_atom": -0.958, "band_gap_with_spin_orbit_eV": 1.83, "least_direct_gap_with_spin_orbit_eV": 1.88, "dimensions_of_bonding": 3, "is_polar": true, "nearest_neighbours_Å": {"Li–Br": 2.76, "Sn–Br": 2.79, "Tl–Br": 3.22}, "neighbours": {"Li": "6 Br (3 at 2.76 and 3 at 2.80 Å) [LiBr₆ octahedron]", "Tl": "6 Br (3 at 3.22 and 3 at 3.45 Å) [TlBr₆ octahedron, angles 84 to 98°]", "Sn1": "6 Br (3 at 2.79 and 3 at 3.25 Å)", "Sn2": "6 Br (3 at 2.79 and 3 at 3.18 Å)", "Br1": "2 Sn at 2.79 and 3.18 Å, 1 Li at 2.80 Å and 1 Tl at 3.45 Å", "Br2": "1 Li at 2.76 Å, 2 Sn at 2.79 and 3.25 Å and 1 Tl at 3.22 Å"}, "shortest_distances_of_other_pairs_Å": {"Tl–Sn": 3.92, "Li–Sn": 3.99}, "lowest_mixture_of_other_formulas": [{"formula": "TlSn2Br5", "space_group": "I4/mcm", "share_of_atoms": 0.8, "formation_energy_eV_per_atom": -0.884, "structure_is_from": "the Materials Project"}, {"formula": "LiBr", "space_group": "Fm-3m", "share_of_atoms": 0.2, "formation_energy_eV_per_atom": -1.736, "structure_is_from": "the Materials Project"}], "energy_above_that_mixture_meV_per_atom": 72}, "notes_on_the_results": {"notes": ["Through its 6 Br, Li shares a face with 1 Sn, edges with 3 Sn, and corners with 6 Tl and 3 Sn. Through its 6 Br, Tl shares a face with 1 Sn, edges with 3 Sn, and corners with 6 Li and 3 Sn. Through its 6 Br, Sn1 shares a face with 1 Li, edges with 3 Tl, and corners with 3 Li and 6 Sn (Sn–Br–Sn 124 to 144°). Through its 6 Br, Sn2 shares a face with 1 Tl, edges with 3 Li, and corners with 3 Tl and 6 Sn (Sn–Br–Sn 124 to 144°).", "No moments survive from a start with parallel spins.", "The band gap is direct, at Γ."], "on_the_method": {"known_error": "On compounds with a large volume per atom in our tests, it missed measured formation enthalpies by 0.06 eV per atom and volumes by 1.7% on average. Its competing phases and elements may have used any of our builds. Put on one zero, their energies agreed within 0.13 meV per atom in nine of ten, but about one magnetic run in fifty ended in another state."}}, "run_times": {"relaxation_and_ground_state": ["The learned potential PET-MAD, first guess at the structure, which DFT may not use (10 atoms): 18 s on 4 vCPUs (AMD EPYC).", "Our DFT code, r²SCAN+rVV10 single point, 2 runs (10 atoms): 6 s (25 k-points) and 13 s (3×3×3 k-mesh, spin-polarised) on 4 vCPUs (Intel Xeon).", "Our DFT code, r²SCAN+rVV10 relaxation (10 atoms, 3×3×3 k-mesh, 10 steps): 31 s on 4 vCPUs (Intel Xeon).", "Our DFT code, r²SCAN+rVV10 relaxation (10 atoms, 5×5×5 k-mesh, 2 steps): 10 s on 16 vCPUs (Intel Xeon).", "Our DFT code, r²SCAN+rVV10 single point with band energies (10 atoms, 32 k-points, bands at 50 k-points): 14 s on 16 vCPUs (Intel Xeon).", "Our DFT code, r²SCAN+rVV10 single point with band energies (10 atoms, 32 k-points, bands at 3 k-points): 9 s on 4 vCPUs (Intel Xeon).", "Our DFT code, r²SCAN+rVV10+SOC single point with band energies, 2 runs (10 atoms, 25 k-points): 7 s (bands at 8 k-points) and 11 s (with a search for the band edges over many further k-points) on 16 vCPUs (Intel Xeon).", "Together these used 16 vCPU-minutes."]}}